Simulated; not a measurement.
{"material": "Ir(111) on NbO(110) (niobium monoxide structure)", "family": "metal films on ceramics with which they would react", "design": {"metal": "Ir(111)", "substrate": "NbO(110)"}, "interface": "Ir(111) on NbO(110) (niobium monoxide structure)", "metal_structure": "fcc", "model": "A clean film on a clean face, at 0 K. It is strained to a common cell with at least six of its atoms to a layer, and never to a smaller one or a multiple of that, even where the two lattices match, so it usually meets the face at many different sites. The work of adhesion is the work to part them, or twice the metal's surface energy if that is less. The contact angle follows from it by the Young–Dupré equation.", "method": "r²SCAN+rVV10 with PAW at 450 eV, in the DFT code. The learned potential PET-MAD searched for the face's reconstruction and the film's placing, and DFT relaxed the lowest that it found, with the ceramic's lower half held and the film's outer layers rigid. There is no dipole correction. Each material's crystal and surface energy, and an insulator's band edges, were calculated once beforehand, and aren't among this design's timed runs.", "check_against_measurements": {"summary": "This method failed its check. On 45 pairs that would react, changes in the work of adhesion were 1.3 J/m² from those of liquid drops, mostly read at second hand, where 0.45 was allowed and predicting none gives 0.94. Under half of the large changes had the right sign. The drops' works were divided by 0.78, for temperature. A real drop lies on the products of its reaction, while this film lies on the unreacted crystal. The angle was not scored, and the height and any barrier are unchecked.", "properties": {}}, "caution": "Some of these results are doubtful; see the notes after them.", "work_of_adhesion_J_per_m2": 3.73, "work_to_part_J_per_m2": 3.73, "work_to_part_before_sides_relax_J_per_m2": 4.27, "work_to_part_by_PET_MAD_J_per_m2": 3.11, "given_back_as_sides_relax_J_per_m2": {"film": 0.37, "ceramic": 0.18}, "contact_angle_degrees": 74, "metal_surface_energy_J_per_m2": 2.91, "ceramic_surface_energy_mean_of_both_faces_J_per_m2": 2.82, "first_layer_above_highest_ceramic_atom_angstrom": 2.0, "first_layer_to_nearest_ceramic_atom": {"Ir–Nb": {"least_angstrom": 2.4, "mean_angstrom": 2.91, "film_atoms": 16, "film_atoms_near_the_least": 8, "near_means_within_angstrom": 0.35}, "Ir–O": {"least_angstrom": 2.16, "mean_angstrom": 2.96, "film_atoms": 16, "film_atoms_near_the_least": 4, "near_means_within_angstrom": 0.35}}, "in_the_top_angstrom_of_a_cell_of_the_bare_face": "1 Nb and 1 O", "area_angstrom2": 100.2, "film_principal_strains": [0.0192, -0.0349], "angle_as_laid_between_film_shortest_in_plane_bond_and_face_shortest_repeat_degrees": 15.8, "k_mesh": [4, 2, 1], "crystals": ["NbO is indexed in Pm-3m, with a = 4.208 Å, as DFT relaxed it. It started from the Crystallography Open Database's entry 1010410, which PET-MAD relaxed first."], "structure_relaxed_by_PET_MAD": {"cell_angstrom": [[-5.952, 4.208, 0.0], [-5.952, -12.625, 0.0], [0.0, 0.0, 27.183]], "elements": ["Nb", "Nb", "Nb", "Nb", "Nb", "Nb", "Nb", "Nb", "O", "O", "O", "O", "O", "O", "O", "O", "Nb", "Nb", "Nb", "Nb", "O", "O", "O", "O", "Nb", "Nb", "Nb", "Nb", "Nb", "Nb", "Nb", "Nb", "O", "O", "O", "O", "O", "O", "O", "O", "Nb", "Nb", "Nb", "Nb", "O", "O", "O", "O", "Nb", "Nb", "Nb", "Nb", "Nb", "Nb", "Nb", "Nb", "O", "O", "O", "O", "O", "O", "O", "O", "Nb", "Nb", "Nb", "Nb", "O", "O", "O", "O", "Ir", "Ir", "Ir", "Ir", "Ir", "Ir", "Ir", "Ir", "Ir", "Ir", "Ir", "Ir", "Ir", "Ir", "Ir", "Ir", "Ir", "Ir", "Ir", "Ir", "Ir", "Ir", "Ir", "Ir", "Ir", "Ir", "Ir", "Ir", "Ir", "Ir", "Ir", "Ir", "Ir", "Ir", "Ir", "Ir", "Ir", "Ir", "Ir", "Ir", "Ir", "Ir", "Ir", "Ir", "Ir", "Ir", "Ir", "Ir", "Ir", "Ir", "Ir", "Ir", "Ir", "Ir", "Ir", "Ir", "Ir", "Ir", "Ir", "Ir", "Ir", "Ir", "Ir", "Ir"], "positions_angstrom": [[-10.428, -6.314, 5.609], [-4.476, -6.314, 5.609], [-4.476, 2.104, 5.609], [-4.476, -2.105, 5.609], [-7.428, -6.312, 5.612], [-7.428, -2.103, 5.612], [-7.428, -10.52, 5.612], [-1.476, -2.103, 5.612], [-7.453, -8.418, 5.503], [-7.453, -4.209, 5.503], [-1.502, -0.0, 5.503], [-7.453, -0.0, 5.503], [-10.401, -8.418, 5.5], [-4.45, -8.418, 5.5], [-4.45, -0.001, 5.5], [-4.45, -4.209, 5.5], [-8.928, -8.418, 6.93], [-8.928, -4.21, 6.93], [-2.976, -0.001, 6.93], [-2.976, -4.21, 6.93], [-5.951, -6.314, 7.029], [-5.951, -2.105, 7.029], [-5.951, -10.522, 7.029], [-5.951, 2.103, 7.029], [-7.44, -6.313, 8.488], [-7.44, -2.104, 8.488], [-7.44, -10.521, 8.488], [-1.488, -2.104, 8.488], [-10.416, -6.313, 8.488], [-4.464, -6.313, 8.488], [-4.464, 2.104, 8.488], [-4.464, -2.104, 8.488], [-10.416, -8.417, 8.488], [-4.464, -8.417, 8.488], [-4.464, -0.0, 8.488], [-4.464, -4.208, 8.488], [-7.44, -8.417, 8.488], [-7.44, -4.208, 8.488], [-1.488, -0.0, 8.488], [-7.44, 0.0, 8.488], [-5.954, -8.415, 9.996], [-5.938, -4.247, 10.002], [-0.01, 0.043, 10.004], [-5.95, -0.011, 10.019], [-8.931, -6.306, 9.967], [-2.937, -6.316, 9.983], [-3.019, 2.111, 9.991], [-2.975, -2.111, 9.906], [-10.425, -6.289, 11.565], [-4.509, -6.338, 11.447], [-4.526, 2.099, 11.654], [-4.409, -2.105, 11.479], [-7.438, -6.301, 11.555], [-7.345, -2.103, 11.614], [-7.417, -10.496, 11.47], [-1.54, -2.136, 11.472], [-7.508, -8.408, 11.416], [-7.371, -4.201, 11.494], [-1.483, 0.013, 11.447], [-7.419, -0.011, 11.536], [-10.496, -8.417, 11.51], [-4.395, -8.414, 11.434], [-4.49, -0.001, 11.54], [-4.451, -4.236, 11.462], [-8.977, -8.459, 12.942], [-8.87, -4.017, 12.984], [-2.916, 0.14, 12.94], [-3.024, -4.459, 12.994], [-5.966, -6.574, 12.78], [-5.754, -2.276, 12.832], [-5.961, -10.254, 12.785], [-6.146, 2.26, 12.824], [-11.526, -5.6, 14.961], [-14.922, -2.075, 14.235], [-12.342, -2.874, 14.96], [-13.416, -7.392, 15.063], [-10.737, -8.136, 15.054], [-14.084, -4.847, 15.153], [-12.583, -10.001, 14.882], [-15.976, -6.599, 14.66], [-14.516, -11.74, 15.102], [-17.904, -8.407, 15.114], [-15.363, -9.246, 15.11], [-16.459, -13.638, 15.053], [-13.836, -14.488, 14.788], [-17.249, -11.046, 14.915], [-15.789, -16.249, 15.173], [-19.086, -12.938, 15.06], [-12.645, -4.37, 17.248], [-10.07, -5.219, 17.243], [-13.43, -1.78, 17.261], [-14.525, -6.271, 17.312], [-11.906, -7.032, 17.308], [-15.265, -3.618, 17.286], [-13.752, -8.905, 17.225], [-11.168, -9.667, 17.227], [-15.668, -10.729, 17.314], [-13.018, -11.501, 17.3], [-16.384, -8.077, 17.286], [-17.522, -12.517, 17.242], [-14.898, -13.344, 17.255], [-18.27, -9.938, 17.251], [-16.788, -15.135, 17.343], [-14.175, -15.983, 17.288], [-13.769, -3.278, 19.469], [-11.165, -4.067, 19.469], [-8.561, -4.856, 19.469], [-15.629, -5.12, 19.469], [-13.025, -5.909, 19.469], [-10.421, -6.698, 19.469], [-14.885, -7.75, 19.469], [-12.281, -8.539, 19.469], [-16.745, -9.591, 19.469], [-14.141, -10.38, 19.469], [-11.537, -11.169, 19.469], [-18.604, -11.432, 19.469], [-16.001, -12.221, 19.469], [-13.397, -13.01, 19.469], [-17.86, -14.063, 19.469], [-15.257, -14.852, 19.469], [-11.537, -5.558, 21.683], [-14.885, -2.139, 21.683], [-12.281, -2.928, 21.683], [-13.397, -7.399, 21.683], [-10.793, -8.188, 21.683], [-14.141, -4.769, 21.683], [-12.653, -10.03, 21.683], [-16.001, -6.61, 21.683], [-14.513, -11.871, 21.683], [-17.86, -8.451, 21.683], [-15.257, -9.24, 21.683], [-16.373, -13.712, 21.683], [-13.769, -14.501, 21.683], [-17.116, -11.082, 21.683], [-15.629, -16.342, 21.683], [-18.976, -12.923, 21.683]]}, "structure_relaxed_by_DFT": {"cell_angstrom": [[-5.952, 4.208, 0.0], [-5.952, -12.625, 0.0], [0.0, 0.0, 27.183]], "elements": ["Nb", "Nb", "Nb", "Nb", "Nb", "Nb", "Nb", "Nb", "O", "O", "O", "O", "O", "O", "O", "O", "Nb", "Nb", "Nb", "Nb", "O", "O", "O", "O", "Nb", "Nb", "Nb", "Nb", "Nb", "Nb", "Nb", "Nb", "O", "O", "O", "O", "O", "O", "O", "O", "Nb", "Nb", "Nb", "Nb", "O", "O", "O", "O", "Nb", "Nb", "Nb", "Nb", "Nb", "Nb", "Nb", "Nb", "O", "O", "O", "O", "O", "O", "O", "O", "Nb", "Nb", "Nb", "Nb", "O", "O", "O", "O", "Ir", "Ir", "Ir", "Ir", "Ir", "Ir", "Ir", "Ir", "Ir", "Ir", "Ir", "Ir", "Ir", "Ir", "Ir", "Ir", "Ir", "Ir", "Ir", "Ir", "Ir", "Ir", "Ir", "Ir", "Ir", "Ir", "Ir", "Ir", "Ir", "Ir", "Ir", "Ir", "Ir", "Ir", "Ir", "Ir", "Ir", "Ir", "Ir", "Ir", "Ir", "Ir", "Ir", "Ir", "Ir", "Ir", "Ir", "Ir", "Ir", "Ir", "Ir", "Ir", "Ir", "Ir", "Ir", "Ir", "Ir", "Ir", "Ir", "Ir", "Ir", "Ir", "Ir", "Ir"], "positions_angstrom": [[-10.428, -6.314, 5.609], [-4.476, -6.314, 5.609], [-4.476, 2.104, 5.609], [-4.476, -2.105, 5.609], [-7.428, -6.312, 5.612], [-7.428, -2.103, 5.612], [-7.428, -10.52, 5.612], [-1.476, -2.103, 5.612], [-7.453, -8.418, 5.503], [-7.453, -4.209, 5.503], [-1.502, -0.0, 5.503], [-7.453, -0.0, 5.503], [-10.401, -8.418, 5.5], [-4.45, -8.418, 5.5], [-4.45, -0.001, 5.5], [-4.45, -4.209, 5.5], [-8.928, -8.418, 6.93], [-8.928, -4.21, 6.93], [-2.976, -0.001, 6.93], [-2.976, -4.21, 6.93], [-5.951, -6.314, 7.029], [-5.951, -2.105, 7.029], [-5.951, -10.522, 7.029], [-5.951, 2.103, 7.029], [-7.44, -6.313, 8.488], [-7.44, -2.104, 8.488], [-7.44, -10.521, 8.488], [-1.488, -2.104, 8.488], [-10.416, -6.313, 8.488], [-4.464, -6.313, 8.488], [-4.464, 2.104, 8.488], [-4.464, -2.104, 8.488], [-10.416, -8.417, 8.488], [-4.464, -8.417, 8.488], [-4.464, 0.0, 8.488], [-4.464, -4.208, 8.488], [-7.44, -8.417, 8.488], [-7.44, -4.208, 8.488], [-1.488, 0.0, 8.488], [-7.44, 0.0, 8.488], [-5.954, -8.416, 9.968], [-5.935, -4.231, 9.973], [-0.015, 0.024, 9.97], [-5.951, -0.006, 9.99], [-8.93, -6.311, 9.959], [-2.949, -6.324, 9.984], [-3.003, 2.116, 9.986], [-2.973, -2.106, 9.903], [-10.377, -6.286, 11.554], [-4.502, -6.326, 11.506], [-4.509, 2.104, 11.601], [-4.407, -2.099, 11.455], [-7.493, -6.328, 11.555], [-7.366, -2.106, 11.595], [-7.416, -10.506, 11.515], [-1.546, -2.123, 11.467], [-7.502, -8.423, 11.382], [-7.358, -4.214, 11.438], [-1.474, 0.012, 11.416], [-7.407, -0.013, 11.474], [-10.502, -8.407, 11.441], [-4.408, -8.405, 11.376], [-4.494, 0.009, 11.472], [-4.461, -4.225, 11.423], [-9.003, -8.438, 12.86], [-8.866, -4.131, 12.859], [-2.94, 0.112, 12.859], [-3.0, -4.379, 12.894], [-5.993, -6.613, 12.765], [-5.766, -2.271, 12.787], [-5.926, -10.218, 12.772], [-6.12, 2.268, 12.778], [-11.55, -5.593, 14.898], [-14.911, -2.08, 14.361], [-12.314, -2.846, 14.908], [-13.426, -7.365, 14.944], [-10.767, -8.146, 14.982], [-14.072, -4.819, 15.015], [-12.602, -10.002, 14.845], [-15.997, -6.576, 14.751], [-14.521, -11.734, 15.01], [-17.912, -8.399, 15.017], [-15.359, -9.24, 15.018], [-16.426, -13.656, 14.935], [-13.82, -14.486, 14.748], [-17.22, -11.04, 14.893], [-15.748, -16.265, 15.03], [-19.056, -12.903, 14.982], [-12.651, -4.377, 17.163], [-10.067, -5.19, 17.147], [-13.43, -1.771, 17.148], [-14.525, -6.256, 17.195], [-11.911, -7.023, 17.192], [-15.271, -3.599, 17.185], [-13.764, -8.885, 17.147], [-11.168, -9.648, 17.138], [-15.661, -10.724, 17.218], [-13.017, -11.5, 17.202], [-16.391, -8.067, 17.176], [-17.51, -12.536, 17.135], [-14.901, -13.335, 17.166], [-18.265, -9.922, 17.16], [-16.78, -15.147, 17.221], [-14.16, -15.968, 17.187], [-13.761, -3.276, 19.367], [-11.158, -4.065, 19.367], [-8.554, -4.854, 19.367], [-15.621, -5.117, 19.367], [-13.017, -5.906, 19.367], [-10.414, -6.696, 19.367], [-14.877, -7.748, 19.367], [-12.273, -8.537, 19.367], [-16.737, -9.589, 19.367], [-14.133, -10.378, 19.367], [-11.53, -11.167, 19.367], [-18.597, -11.43, 19.367], [-15.993, -12.219, 19.367], [-13.389, -13.008, 19.367], [-17.853, -14.06, 19.367], [-15.249, -14.85, 19.367], [-11.529, -5.556, 21.58], [-14.877, -2.136, 21.58], [-12.273, -2.925, 21.58], [-13.389, -7.397, 21.58], [-10.785, -8.186, 21.58], [-14.133, -4.767, 21.58], [-12.645, -10.027, 21.58], [-15.993, -6.608, 21.58], [-14.505, -11.868, 21.58], [-17.853, -8.449, 21.58], [-15.249, -9.238, 21.58], [-16.365, -13.71, 21.58], [-13.761, -14.499, 21.58], [-17.109, -11.079, 21.58], [-15.621, -16.34, 21.58], [-18.969, -12.921, 21.58]]}, "notes_on_the_results": {"known_limit": "There is no Hubbard U, and no spin unless the metal is a magnet, so the oxide's metal ions at the cut face may be poorly described. ", "warnings": ["By PET-MAD's energies of known phases, these two would react, by 0.32 eV an atom. This is their contact before any new phase has grown."]}, "run_times": ["search of a film's placings with PET-MAD (136 atoms): 126 s on 16 vCPUs (AMD EPYC).", "r²SCAN+rVV10 relaxation of a slab, 5 runs (64 to 136 atoms): 41 to 1,736 s each on 16 vCPUs (Intel Xeon)."]}